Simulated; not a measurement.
{"formula": "Hf4GaAl", "space_group": "P4/mcc", "property": "relaxed structure and formation energy", "method": {"name": "r²SCAN", "program": "dft", "known_error": "On alloys and other crystals with few anions or none in our tests, it missed measured formation enthalpies by 0.05 eV per atom and volumes by 1.5% on average. Its competing phases and elements may have used any of our builds. Put on one zero, their energies agreed within 0.13 meV per atom in nine of ten, but about one magnetic run in fifty ended in another state."}, "notes": ["A learned potential took the relaxation's first steps, and DFT finished it. No distortion of lower symmetry was looked for, except any that an order of spins or orbitals brings, so the crystal may be unstable against one.", "The values with spin–orbit coupling rest on a further run, with no atom moved. All the others leave it out.", "The hull is built from a list of measured and predicted phases of these elements, in the same method. Most of those were relaxed by a learned potential and then loosely by DFT, which in a few left the potential's cell as it was.", "In our tests the cohesive energies of 22 transition metals missed by 0.4 eV per atom on average, and a compound carries its elements' errors in proportion.", "The states at the Fermi level are averaged over about 0.1 eV.", "The formation energy is relative to hcp Hf, α-Ga and fcc Al.", "Our list of phases has no other structure of this formula, so none was compared."], "structure": {"cell": {"a": 6.738, "c": 5.258}, "sites": [["Hf", "8m", 0.1508, 0.3452, 0], ["Ga", "2a", 0, 0, 0.25], ["Al", "2c", 0.5, 0.5, 0.25]], "relaxed_in": "r²SCAN", "before_relaxation": {"source": "a calculated one from the Alexandria database", "space_group": "P4/mcc", "cell": {"a": 6.776, "c": 5.261}, "sites": [["Hf", "8m", 0.151, 0.3457, 0], ["Ga", "2a", 0, 0, 0.25], ["Al", "2c", 0.5, 0.5, 0.25]]}}, "values": {"formation_energy_eV_per_atom": -0.387, "energy_above_hull_meV_per_atom": 19, "cohesive_energy_eV_per_atom": 5.7, "band_gap_eV": 0.0, "states_at_fermi_level_per_eV_per_atom": 0.87, "unenhanced_sommerfeld_coefficient_mJ_per_K2_per_mol_of_atoms": 2.04, "density_g_per_cm3": 11.28, "volume_Å3_per_atom": 19.9, "magnetic_order": "none", "formation_energy_with_spin_orbit_eV_per_atom": -0.389, "band_gap_with_spin_orbit_eV": 0.0, "states_at_fermi_level_with_spin_orbit_per_eV_per_atom": 0.89, "dimensions_of_bonding": 3, "is_polar": false, "nearest_neighbours_Å": {"Al–Al": 2.63, "Ga–Ga": 2.63, "Hf–Ga": 2.86}, "neighbours": {"Hf": "2 Ga at 2.86 Å, 2 Al at 2.89 Å and 11 Hf at 2.91 to 3.64 Å", "Ga": "2 Ga at 2.63 Å and 8 Hf at 2.86 Å", "Al": "2 Al at 2.63 Å and 8 Hf at 2.89 Å"}, "lowest_mixture_of_other_formulas": [{"formula": "Hf2Ga", "space_group": "I4/mcm", "share_of_atoms": 0.5, "formation_energy_eV_per_atom": -0.466, "structure_is_from": "the Materials Project"}, {"formula": "Hf4Al3", "space_group": "P6/mmm", "share_of_atoms": 0.389, "formation_energy_eV_per_atom": -0.446, "structure_is_from": "the Materials Project"}, {"formula": "Hf", "share_of_atoms": 0.111}], "energy_above_that_mixture_meV_per_atom": 19}, "notes_on_the_results": {"notes": ["No lower state came from starting with parallel or opposed spins."]}, "run_times": {"relaxation_and_ground_state": ["The learned potential PET-MAD, first guess at the structure, which DFT may not use (12 atoms): 9 s on 4 vCPUs (AMD EPYC).", "r²SCAN single point, 16 runs (12 atoms): from 31 s to 1.9 min (both of those: 128 k-points, spin-polarised, light settings) on 4 vCPUs (Intel Xeon), summing to 17 min.", "r²SCAN single point, 2 runs (24 atoms, 64 k-points, spin-polarised, light settings): 20 to 28 s each on 16 vCPUs (Intel Xeon).", "r²SCAN relaxation, 2 runs (12 atoms, 5 steps): 15 s (160 k-points) and 19 s (360 k-points) on 16 vCPUs (Intel Xeon).", "r²SCAN single point with band energies (12 atoms, 180 k-points, bands at 118 k-points): 9 s on 16 vCPUs (AMD EPYC).", "r²SCAN single point with density of states (12 atoms, 108 k-points, 864-point k-mesh for the density of states): 29 s on 16 vCPUs (Intel Xeon).", "r²SCAN+SOC single point with density of states (12 atoms, 108 k-points, 864-point k-mesh for the density of states): 31 s on 16 vCPUs (AMD EPYC).", "Together these used 1.8 vCPU-hours."]}}